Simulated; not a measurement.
{"formula": "Ti3Co2In3", "space_group": "P-62m", "property": "Bader charges", "method": {"name": "r²SCAN, with Bader's analysis of the density", "program": "our DFT code", "known_error": "In our tests on over 100 crystals, our DFT code's and VASP's mean charges of an element differed by 0.01 e in the median, and by about 0.3 e at most, in perchlorates, where our DFT code's match a calculation with all the electrons."}, "notes": ["A Bader charge is not an oxidation state: in a salt it's usually smaller, and in an alloy it also counts how the atoms share the space.", "Our own script averages the atoms' charges, and gives any maximum of the density on a bond between two like atoms of a non-metal or metalloid to those atoms.", "Electrons between the atoms, as in an electride, count as an atom's unless the density has a maximum there.", "The remaining notes are on the crystal's structure and ground state.", "r²SCAN puts the magnetic metals Cr, Fe and Co too low in energy beside many of their compounds, so one that has been made can seem unstable, most of all where that element is among its competing phases.", "r²SCAN can give a metal moments that are too large, or that the real one lacks, and can choose the wrong order."], "values": {"mean_charges_e": {"Ti": 1.25, "Co": -1.19, "In": -0.45}, "mean_basin_volumes_Å3": {"Ti": 11.2, "Co": 17.4, "In": 21.6}}, "structure": {"cell": {"a": 7.08, "c": 3.069}, "sites": [["Ti", "3f", 0.422, 0, 0], ["Co", "2d", "1/3", "2/3", 0.5], ["In", "3g", 0.7603, 0, 0.5]], "relaxed_in": "r²SCAN", "starting_structure": "a calculated one, made by putting other elements into a structure from the Materials Project or the Crystallography Open Database and relaxing it with the learned potential PET-OMat"}, "ground_state": {"method": "r²SCAN", "program": "our DFT code", "energy_above_hull_meV_per_atom": 44, "magnetic_order": "antiferromagnetic"}, "run_times": {"this_property": ["Our DFT code, r²SCAN single point with Bader charges (8 atoms, 784 k-points, spin-polarised): 44 s on 16 vCPUs (AMD EPYC)."]}}